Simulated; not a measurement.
{"formula": "Ca3Mn2O7", "space_group": "Cmc2_1", "property": "surface energy and band edges", "of": {"face": "(1 0 0)", "termination": "O, with Ca at 0.17 Å beneath it as cut"}, "method": {"name": "r²SCAN+U (U = 1.7 eV on Mn) on a slab, with HSE06 for the band edges that are marked so", "program": "dft", "known_error": "Magnets with a gap are untested, and on ten faces of other crystals ionisation energies were on average 0.8 eV too low in r²SCAN and 0.4 eV off in HSE06, and up to 1.7 and 1.1 too low. No slab in those tests had a U."}, "notes": ["The slab was started in the crystal's magnetic order, and no other was tried at the face.", "The moments are sizes, for each element's outermost atoms, however deep those lie. Each is within a sphere whose radius is about 0.4 of its atom's shortest bond, so a change in that bond at the face changes the value by that alone.", "The cut breaks 14.5 Ca–O (2.30 Å) bonds per nm², for the two new faces together.", "With a U, the d or f electrons at a face may have several states, and no other was sought.", "The slab is bare and stoichiometric. A learned potential (PET-OMat) chose its cut and starting positions, from which r²SCAN+U relaxed it, with its middle held. A reconstruction may have been missed.", "The remaining notes are on the crystal's structure and ground state.", "In our tests on oxides, the gap in r²SCAN with a U missed measured ones by 0.5 eV on average, and was about as often too wide as too narrow.", "r²SCAN+U can choose the wrong magnetic order, or give one to a crystal that really has none."], "structure": {"cell": {"a": 19.328, "b": 5.244, "c": 5.243}, "sites": [["Ca", "4a", 0, 0.253, 0], ["Ca", "8b", 0.1866, 0.2562, 0.9436], ["Mn", "8b", 0.098, 0.2492, 0.4688], ["O", "4a", 0, 0.1929, 0.46], ["O", "8b", 0.0866, 0.4618, 0.7574], ["O", "8b", 0.108, 0.0373, 0.1822], ["O", "8b", 0.1955, 0.2913, 0.4743]], "relaxed_in": "r²SCAN+U (U = 1.7 eV on Mn)", "starting_structure": "a measured one from the Crystallography Open Database", "slab": {"atoms": 72, "thickness_A": 29.0, "surface_cell": {"a": 5.24, "b": 5.24, "gamma": 90.0}}}, "values": {"surface_energy_J_per_m2": 0.85, "ionisation_energy_eV": 4.38, "electron_affinity_eV": 2.8, "ionisation_energy_hse06_eV": 5.07, "electron_affinity_hse06_eV": 2.4, "gap_at_face_eV": 1.58, "tensile_surface_stress_averaged_over_directions_N_per_m": 1.5, "outer_atoms_move_out_from_slab_middle_A": {"O": 0.0}, "moment_within_spheres_of_topmost_atoms_μB": {"Mn": 2.53}, "their_moment_within_spheres_in_the_crystal_μB": {"Mn": 2.52}}, "ground_state": {"method": "r²SCAN+U", "program": "dft", "energy_above_hull_meV_per_atom": 5, "magnetic_order": "antiferromagnetic"}, "run_times": {"this_property": ["The learned potential PET-OMat, first guess at the structure, which DFT may not use (24 atoms): 15 s on 4 vCPUs (AMD EPYC).", "The learned potential PET-OMat, screening and relaxations of candidate slabs, 5 runs: from 95 s (at most 200 atoms, 1 face) to 7.7 min (at most 96 atoms, 12 faces) on 16 vCPUs, summing to 15 min.", "r²SCAN+U relaxation in a fixed cell, 5 runs (spin-polarised, cell with vacuum): from 56 s (48 atoms, 16 k-points, 5 steps) to 2.2 min (96 atoms, 8 k-points, 6 steps) on 16 vCPUs (AMD EPYC), summing to 8.1 min.", "r²SCAN+U single point, 10 runs (spin-polarised): from 17 s (24 atoms, 48 k-points) to 2.1 min (96 atoms, 8 k-points, cell with vacuum) on 16 vCPUs (AMD EPYC), summing to 9.8 min.", "r²SCAN+U single point, 2 runs (24 atoms, 40 k-points, spin-polarised): 37 to 38 s each on 4 vCPUs (AMD EPYC).", "r²SCAN+U single point with band energies, 2 runs (spin-polarised, cell with vacuum): 2.4 min (72 atoms, 16 k-points, bands at 28 k-points) and 3.8 min (96 atoms, 8 k-points, bands at 18 k-points) on 16 vCPUs (AMD EPYC).", "r²SCAN+U single point with band energies (24 atoms, 32 k-points, bands at 1 k-point, spin-polarised): 28 s on 4 vCPUs (AMD EPYC).", "HSE06 single point with band energies (24 atoms, 32 k-points, bands at 2 k-points, spin-polarised): 83 s on 16 vCPUs (AMD EPYC).", "HSE06 single point, 2 runs (spin-polarised, cell with vacuum): 5.0 min (48 atoms, 9 k-points) and 5.4 min (72 atoms, 6 k-points) on 16 vCPUs.", "Together these used 14 vCPU-hours.", "These runs were for 4 cuts of its faces together."]}}